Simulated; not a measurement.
{"series": "CNH* → NH* + C*, on the clean faces of conductors", "what_changes": "the face", "about": "These values are gathered from the members' own records, and the series may have further members that aren't given here. A pair of members is compared in the methods that have both. The methods disagree on it if two put it in opposite orders, each by more than any stated margin, and it's otherwise too close to tell if one is within that margin. Signs are counted likewise. A percentage is null where the mean size is within the margin. Agreement between methods doesn't show that they're right.", "quantities": [{"quantity": "the reaction's energy, in eV", "methods_and_checks": ["Plane-wave PAW DFT. rev-vdW-DF2 made the structures and vibrations, from starts that learned potentials proposed, and r²SCAN+rVV10, optB88-vdW and RPBE are single points on those structures. optB88-vdW is close kin to rev-vdW-DF2, so their agreement shows little, and RPBE has no dispersion, so it binds large fragments too weakly. A star marks what is adsorbed. Each fragment is alone in its cell on a clean face, where a film that grows is crowded and rough. Energies are electronic, with no zero-point energy unless they say so. Against 9 binding energies of H, O and small molecules on Ru, Rh and Ir, derived from measurements, the mean absolute error was 0.33 eV (29% of the mean size) in rev-vdW-DF2, 0.49 (43%) in r²SCAN+rVV10, 0.33 (29%) in optB88-vdW and 0.29 (25%) in RPBE. In rev-vdW-DF2, all of them were too strong. RPBE's error is mostly that of NH₃ and two alkanes, which it binds too weakly or not at all. In rev-vdW-DF2, 7 differences between them of over 0.2 eV (0.61 on average) were 25% off, and 100% had the right sign. So rev-vdW-DF2 missed our pass mark (0.2 eV and 25%, with differences under 50% off and 85% right in sign). Trends between faces are barely tested. No measured case had a halogen, a precursor or a large ligand, or was on Mo or a compound."], "members": [{"member": "Al₃Sc(111)", "note": "C* has an atom of C sunk below the slab's outer ones, and lies 0.60 eV in rev-vdW-DF2 under its lowest pose without that. Sites under a face weren't sought, so another face's or fragment's may have been missed.", "rev-vdW-DF2": -1.79, "r²SCAN+rVV10": -1.8, "optB88-vdW": -1.85, "RPBE": -1.66}, {"member": "Al₃Ta(110)", "rev-vdW-DF2": -0.64, "r²SCAN+rVV10": -0.76, "optB88-vdW": -0.76, "RPBE": -0.47}, {"member": "Al₃Ti(110)", "rev-vdW-DF2": -0.89, "r²SCAN+rVV10": -0.95, "optB88-vdW": -1.02, "RPBE": -0.69}, {"member": "C49-TiSi₂(021)", "rev-vdW-DF2": -1.28, "r²SCAN+rVV10": -1.42, "optB88-vdW": -1.39, "RPBE": -1.21}, {"member": "C54-TiSi₂(111)", "note": "CNH* moves an atom of the slab by 0.96 Å, so it doesn't simply lie on the face as that was cut. C* moves an atom of the slab by 1.31 Å, so it doesn't simply lie on the face as that was cut.", "rev-vdW-DF2": -1.07, "r²SCAN+rVV10": -1.14, "optB88-vdW": -1.11, "RPBE": -1.04}, {"member": "C54-TiSi₂(131)", "note": "C* moves an atom of the slab by 0.88 Å, so it doesn't simply lie on the face as that was cut.", "rev-vdW-DF2": -0.73, "r²SCAN+rVV10": -0.95, "optB88-vdW": -0.84, "RPBE": -0.66}, {"member": "Co(0001)", "rev-vdW-DF2": -0.28, "r²SCAN+rVV10": 0.13, "optB88-vdW": -0.23, "RPBE": 0.18}, {"member": "CoAl(110)", "rev-vdW-DF2": -0.39, "r²SCAN+rVV10": -0.46, "optB88-vdW": -0.42, "RPBE": -0.03}, {"member": "CoSi(100)", "note": "C* moves an atom of the slab by 0.83 Å, so it doesn't simply lie on the face as that was cut.", "rev-vdW-DF2": 0.76, "r²SCAN+rVV10": 0.79, "optB88-vdW": 0.71, "RPBE": 1.34}, {"member": "CoSi₂(110)", "rev-vdW-DF2": -0.45, "r²SCAN+rVV10": -0.74, "optB88-vdW": -0.45, "RPBE": -0.19}, {"member": "CoSi₂(111)", "note": "C* moves an atom of the slab by 1.04 Å, so it doesn't simply lie on the face as that was cut.", "rev-vdW-DF2": 0.99, "r²SCAN+rVV10": 1.14, "optB88-vdW": 0.91, "RPBE": 1.28}, {"member": "CsCl-type RuSi(110)", "rev-vdW-DF2": 0.13, "r²SCAN+rVV10": -0.04, "optB88-vdW": 0.16, "RPBE": 0.83}, {"member": "Cu(111)", "rev-vdW-DF2": 1.9, "r²SCAN+rVV10": 1.65, "optB88-vdW": 1.94, "RPBE": 2.21}, {"member": "D0₂₃-ZrAl₃(110)", "rev-vdW-DF2": -1.04, "r²SCAN+rVV10": -1.21, "optB88-vdW": -1.19, "RPBE": -1.01}, {"member": "HfN(100)", "rev-vdW-DF2": 0.68, "r²SCAN+rVV10": 0.41, "optB88-vdW": 0.58, "RPBE": 0.51}, {"member": "HfSi(210)", "note": "C* moves an atom of the slab by 0.99 Å, so it doesn't simply lie on the face as that was cut.", "rev-vdW-DF2": -0.61, "r²SCAN+rVV10": -0.64, "optB88-vdW": -0.72, "RPBE": -0.46}, {"member": "Ir(111)", "rev-vdW-DF2": -0.3, "r²SCAN+rVV10": -0.45, "optB88-vdW": -0.14, "RPBE": 0.11}, {"member": "IrAl(110)", "rev-vdW-DF2": 0.82, "r²SCAN+rVV10": 0.78, "optB88-vdW": 0.77, "RPBE": 1.37}, {"member": "IrSi(011)", "rev-vdW-DF2": 1.74, "r²SCAN+rVV10": 1.49, "optB88-vdW": 1.86, "RPBE": 1.78}, {"member": "MnP-type RhSi(011)", "rev-vdW-DF2": 1.35, "r²SCAN+rVV10": 1.24, "optB88-vdW": 1.32, "RPBE": 1.34}, {"member": "Mo(110)", "rev-vdW-DF2": -1.06, "r²SCAN+rVV10": -1.14, "optB88-vdW": -1.06, "RPBE": -0.95}, {"member": "Mo(111)", "rev-vdW-DF2": -0.46, "r²SCAN+rVV10": -0.48, "optB88-vdW": -0.45, "RPBE": -0.36}, {"member": "Mo(321)", "rev-vdW-DF2": -0.77, "r²SCAN+rVV10": -0.87, "optB88-vdW": -0.77, "RPBE": -0.73}, {"member": "Mo₃Si(110)", "rev-vdW-DF2": -0.04, "r²SCAN+rVV10": -0.01, "optB88-vdW": 0.03, "RPBE": 0.34}, {"member": "Mo₅Si₃(110)", "rev-vdW-DF2": -0.58, "r²SCAN+rVV10": -0.68, "optB88-vdW": -0.58, "RPBE": -0.39}, {"member": "NbSi₂(10-12)", "note": "NH* moves an atom of the slab by 0.77 Å, so it doesn't simply lie on the face as that was cut.", "rev-vdW-DF2": -0.43, "r²SCAN+rVV10": -0.41, "optB88-vdW": -0.53, "RPBE": -0.3}, {"member": "Ni(111)", "rev-vdW-DF2": 0.13, "r²SCAN+rVV10": 0.08, "optB88-vdW": 0.19, "RPBE": 0.46}, {"member": "NiAl(100)", "rev-vdW-DF2": -0.77, "r²SCAN+rVV10": -0.81, "optB88-vdW": -0.92, "RPBE": -0.81}, {"member": "NiAl(110)", "rev-vdW-DF2": -0.33, "r²SCAN+rVV10": -0.4, "optB88-vdW": -0.42, "RPBE": -0.29}, {"member": "NiSi(010)", "rev-vdW-DF2": -0.77, "r²SCAN+rVV10": -0.93, "optB88-vdW": -0.79, "RPBE": -0.64}, {"member": "NiSi(111)", "note": "C* moves distant atoms of the slab by up to 0.46 Å, so its energy may include a change of the face itself.", "rev-vdW-DF2": -0.39, "r²SCAN+rVV10": -0.62, "optB88-vdW": -0.43, "RPBE": -0.38}, {"member": "NiSi₂(111)", "rev-vdW-DF2": 0.96, "r²SCAN+rVV10": 1.31, "optB88-vdW": 0.8, "RPBE": 0.92}, {"member": "Ni₂Al₃(10-11)", "rev-vdW-DF2": -1.6, "r²SCAN+rVV10": -1.78, "optB88-vdW": -1.68, "RPBE": -1.55}, {"member": "Pt(111)", "rev-vdW-DF2": 0.07, "r²SCAN+rVV10": -0.27, "optB88-vdW": 0.18, "RPBE": 0.45}, {"member": "PtSi(011)", "note": "NH* moves an atom of the slab by 1.4 Å, so it doesn't simply lie on the face as that was cut.", "rev-vdW-DF2": 0.92, "r²SCAN+rVV10": 0.77, "optB88-vdW": 0.9, "RPBE": 1.1}, {"member": "Rh(111)", "rev-vdW-DF2": -0.34, "r²SCAN+rVV10": -0.54, "optB88-vdW": -0.26, "RPBE": -0.06}, {"member": "RhAl(110)", "rev-vdW-DF2": 0.75, "r²SCAN+rVV10": 0.67, "optB88-vdW": 0.65, "RPBE": 1.27}, {"member": "Ru(0001)", "rev-vdW-DF2": -0.97, "r²SCAN+rVV10": -1.12, "optB88-vdW": -0.94, "RPBE": -0.79}, {"member": "Ru(10-11)", "rev-vdW-DF2": -1.18, "r²SCAN+rVV10": -1.33, "optB88-vdW": -1.12, "RPBE": -1.06}, {"member": "Ru(10-15)", "rev-vdW-DF2": 0.03, "r²SCAN+rVV10": -0.03, "optB88-vdW": 0.1, "RPBE": 0.03}, {"member": "RuAl(100)", "rev-vdW-DF2": 0.27, "r²SCAN+rVV10": 0.26, "optB88-vdW": 0.2, "RPBE": 0.24}, {"member": "RuAl(110)", "rev-vdW-DF2": -0.6, "r²SCAN+rVV10": -0.76, "optB88-vdW": -0.6, "RPBE": -0.36}, {"member": "ScSi(010)", "rev-vdW-DF2": 0.36, "r²SCAN+rVV10": 0.39, "optB88-vdW": 0.37, "RPBE": 0.57}, {"member": "TaSi₂(10-12)", "note": "C* moves an atom of the slab by 0.83 Å, so it doesn't simply lie on the face as that was cut. NH* moves an atom of the slab by 0.77 Å, so it doesn't simply lie on the face as that was cut.", "rev-vdW-DF2": -0.5, "r²SCAN+rVV10": -0.52, "optB88-vdW": -0.63, "RPBE": -0.39}, {"member": "TiN(100)", "rev-vdW-DF2": 1.05, "r²SCAN+rVV10": 0.86, "optB88-vdW": 0.89, "RPBE": 0.88}, {"member": "TiSi(210)", "note": "C* moves an atom of the slab by 1.02 Å, so it doesn't simply lie on the face as that was cut.", "rev-vdW-DF2": -0.5, "r²SCAN+rVV10": -0.55, "optB88-vdW": -0.61, "RPBE": -0.36}, {"member": "Ti₅Si₃(0001)", "note": "CNH* has no spin in r²SCAN+rVV10, which would make the slab a stronger magnet. Its energy includes rev-vdW-DF2's change with spin less the clean slab's, of -0.02 eV. CNH* had the program's warning on its electronic state: unconfirmed state. CNH* has an atom of C sunk below the slab's outer ones, and lies 0.29 eV in rev-vdW-DF2 under its lowest pose without that. Sites under a face weren't sought, so another face's or fragment's may have been missed. C* has no spin in r²SCAN+rVV10, which would make the slab a stronger magnet. Its energy includes rev-vdW-DF2's change with spin less the clean slab's, of 0.00 eV. C* had the program's warning on its electronic state: unconfirmed state. C* has an atom of C sunk below the slab's outer ones, and lies 2.29 eV in rev-vdW-DF2 under its lowest pose without that. Sites under a face weren't sought, so another face's or fragment's may have been missed. NH* has no spin in r²SCAN+rVV10, which would make the slab a stronger magnet. Its energy includes rev-vdW-DF2's change with spin less the clean slab's, of -0.02 eV. NH* had the program's warning on its electronic state: unconfirmed state.", "rev-vdW-DF2": -3.31, "r²SCAN+rVV10": -3.5, "optB88-vdW": -3.38, "RPBE": -3.38}, {"member": "W(110)", "rev-vdW-DF2": -1.24, "r²SCAN+rVV10": -1.36, "optB88-vdW": -1.25, "RPBE": -1.13}, {"member": "ZrSi₂(021)", "rev-vdW-DF2": -1.45, "r²SCAN+rVV10": -1.55, "optB88-vdW": -1.52, "RPBE": -1.42}, {"member": "hexagonal MoSi₂(10-11)", "rev-vdW-DF2": -0.57, "r²SCAN+rVV10": -0.6, "optB88-vdW": -0.61, "RPBE": -0.61}, {"member": "tetragonal MoSi₂(110)", "rev-vdW-DF2": -1.08, "r²SCAN+rVV10": -1.32, "optB88-vdW": -1.11, "RPBE": -0.9}, {"member": "tetragonal MoSi₂(112)", "note": "C* moves distant atoms of the slab by up to 0.43 Å, so its energy may include a change of the face itself.", "rev-vdW-DF2": -0.25, "r²SCAN+rVV10": -0.24, "optB88-vdW": -0.34, "RPBE": -0.2}, {"member": "tetragonal WSi₂(112)", "note": "CNH* moves distant atoms of the slab by up to 0.55 Å, so its energy may include a change of the face itself. C* moves distant atoms of the slab by up to 0.41 Å, so its energy may include a change of the face itself.", "rev-vdW-DF2": -0.34, "r²SCAN+rVV10": -0.29, "optB88-vdW": -0.43, "RPBE": -0.29}, {"member": "β-Mo₂N(001)", "note": "CNH* had the program's warning on its electronic state: density in vacuum.", "rev-vdW-DF2": -1.17, "r²SCAN+rVV10": -1.12, "optB88-vdW": -1.17, "RPBE": -1.04}, {"member": "γ-TiAl(110)", "rev-vdW-DF2": -0.99, "r²SCAN+rVV10": -1.13, "optB88-vdW": -1.07, "RPBE": -0.82}, {"member": "δ-Ni₂Si(100)", "rev-vdW-DF2": 0.78, "r²SCAN+rVV10": 0.69, "optB88-vdW": 0.83, "RPBE": 0.92}, {"member": "ε-TaN(10-11)", "rev-vdW-DF2": -0.45, "r²SCAN+rVV10": -0.5, "optB88-vdW": -0.59, "RPBE": -0.64}, {"member": "η₂-CuAl(001)", "rev-vdW-DF2": -0.18, "r²SCAN+rVV10": -0.03, "optB88-vdW": -0.36, "RPBE": -0.29}, {"member": "θ-CuAl₂(001)", "rev-vdW-DF2": -1.27, "r²SCAN+rVV10": -1.44, "optB88-vdW": -1.38, "RPBE": -1.38}, {"member": "θ-CuAl₂(101)", "note": "C* moves an atom of the slab by 0.9 Å, so it doesn't simply lie on the face as that was cut.", "rev-vdW-DF2": -0.63, "r²SCAN+rVV10": -0.72, "optB88-vdW": -0.73, "RPBE": -0.71}], "agreement": {"margin": 0.05, "all methods but RPBE": {"on_each_member's_sign": {"agree": 54, "disagree": 2, "too_close_to_tell": 4}, "on_each_pair's_order": {"agree": 1592, "disagree": 48, "too_close_to_tell": 130}}, "all methods": {"on_each_member's_sign": {"agree": 52, "disagree": 3, "too_close_to_tell": 5}, "on_each_pair's_order": {"agree": 1547, "disagree": 94, "too_close_to_tell": 129}}, "r²SCAN+rVV10 against rev-vdW-DF2": {"on_each_member's_sign": {"agree": 54, "disagree": 2, "too_close_to_tell": 4}, "on_each_pair's_order": {"agree": 1635, "disagree": 21, "too_close_to_tell": 114}, "mean_difference": -0.0825, "mean_absolute_difference_as_percent_of_the_mean_size": 15.9, "mean_absolute_difference_in_changes_between_members_as_percent_of_their_mean_size": 14.0}, "optB88-vdW against rev-vdW-DF2": {"on_each_member's_sign": {"agree": 58, "disagree": 0, "too_close_to_tell": 2}, "on_each_pair's_order": {"agree": 1650, "disagree": 6, "too_close_to_tell": 114}, "mean_difference": -0.041, "mean_absolute_difference_as_percent_of_the_mean_size": 9.2, "mean_absolute_difference_in_changes_between_members_as_percent_of_their_mean_size": 8.9}, "RPBE against rev-vdW-DF2": {"on_each_member's_sign": {"agree": 55, "disagree": 2, "too_close_to_tell": 3}, "on_each_pair's_order": {"agree": 1614, "disagree": 42, "too_close_to_tell": 114}, "mean_difference": 0.141, "mean_absolute_difference_as_percent_of_the_mean_size": 22.4, "mean_absolute_difference_in_changes_between_members_as_percent_of_their_mean_size": 21.0}}}, {"quantity": "the barrier, as the rise from the reactants to the highest of them, the top and the products, in eV", "methods_and_checks": ["Plane-wave PAW DFT. rev-vdW-DF2 made the structures and vibrations, from starts that learned potentials proposed, and r²SCAN+rVV10, optB88-vdW and RPBE are single points on those structures. optB88-vdW is close kin to rev-vdW-DF2, so their agreement shows little, and RPBE has no dispersion, so it binds large fragments too weakly. A star marks what is adsorbed. Each fragment is alone in its cell on a clean face, where a film that grows is crowded and rough. Energies are electronic, with no zero-point energy unless they say so. Against 15 barriers of small molecules on Ru, Rh, Ir and NiAl, derived from measurements (three are those of functionals that match molecular beams, one of them RPBE), the mean absolute error was 0.41 eV (46% of the mean size) in rev-vdW-DF2, 0.50 (55%) in r²SCAN+rVV10, 0.35 (39%) in optB88-vdW and 0.16 (18%) in RPBE. On average rev-vdW-DF2 put the 7 from the gas 0.56 eV (77%) too low, the 5 splittings on the surface 0.29 eV (31%) too low and the 3 recombinations 0.28 eV (22%) too high. In rev-vdW-DF2, 29 differences between them of over 0.2 eV (0.87 on average) were 58% off, and 86% had the right sign. So rev-vdW-DF2 missed our pass mark (0.2 eV and 25%, with differences under 50% off and 85% right in sign). RPBE met it. Trends between faces are barely tested. No measured case had a halogen, a precursor or a large ligand, or was on Mo or a silicide."], "members": [{"member": "Al₃Sc(111)", "note": "C* has an atom of C sunk below the slab's outer ones, and lies 0.60 eV in rev-vdW-DF2 under its lowest pose without that. Sites under a face weren't sought, so another face's or fragment's may have been missed.", "rev-vdW-DF2": 0.31, "r²SCAN+rVV10": 0.35, "optB88-vdW": 0.28, "RPBE": 0.37}, {"member": "Al₃Ta(110)", "rev-vdW-DF2": 0.8, "r²SCAN+rVV10": 0.82, "optB88-vdW": 0.71, "RPBE": 0.9}, {"member": "Al₃Ti(110)", "rev-vdW-DF2": 0.52, "r²SCAN+rVV10": 0.56, "optB88-vdW": 0.46, "RPBE": 0.66}, {"member": "C49-TiSi₂(021)", "rev-vdW-DF2": 0.72, "r²SCAN+rVV10": 0.75, "optB88-vdW": 0.67, "RPBE": 0.76}, {"member": "C54-TiSi₂(111)", "note": "CNH* moves an atom of the slab by 0.96 Å, so it doesn't simply lie on the face as that was cut. C* moves an atom of the slab by 1.31 Å, so it doesn't simply lie on the face as that was cut. The top moves an atom of the slab by 0.97 Å, so it doesn't simply lie on the face as that was cut.", "rev-vdW-DF2": 0.62, "r²SCAN+rVV10": 0.57, "optB88-vdW": 0.57, "RPBE": 0.57}, {"member": "C54-TiSi₂(131)", "note": "C* moves an atom of the slab by 0.88 Å, so it doesn't simply lie on the face as that was cut.", "rev-vdW-DF2": 1.24, "r²SCAN+rVV10": 1.31, "optB88-vdW": 1.2, "RPBE": 1.3}, {"member": "Co(0001)", "rev-vdW-DF2": 1.19, "r²SCAN+rVV10": 1.3, "optB88-vdW": 1.27, "RPBE": 1.57}, {"member": "CoAl(110)", "rev-vdW-DF2": 1.13, "r²SCAN+rVV10": 1.16, "optB88-vdW": 1.1, "RPBE": 1.45}, {"member": "CoSi(100)", "note": "C* moves an atom of the slab by 0.83 Å, so it doesn't simply lie on the face as that was cut.", "rev-vdW-DF2": 1.87, "r²SCAN+rVV10": 1.91, "optB88-vdW": 1.96, "RPBE": 2.24}, {"member": "CoSi₂(110)", "rev-vdW-DF2": 1.03, "r²SCAN+rVV10": 1.06, "optB88-vdW": 1.03, "RPBE": 1.45}, {"member": "CoSi₂(111)", "note": "C* moves an atom of the slab by 1.04 Å, so it doesn't simply lie on the face as that was cut. The top moves an atom of the slab by 1.01 Å, so it doesn't simply lie on the face as that was cut.", "rev-vdW-DF2": 1.59, "r²SCAN+rVV10": 1.65, "optB88-vdW": 1.55, "RPBE": 1.95}, {"member": "CsCl-type RuSi(110)", "rev-vdW-DF2": 1.9, "r²SCAN+rVV10": 1.96, "optB88-vdW": 1.92, "RPBE": 2.37}, {"member": "Cu(111)", "rev-vdW-DF2": 2.65, "r²SCAN+rVV10": 2.5, "optB88-vdW": 2.7, "RPBE": 2.98}, {"member": "D0₂₃-ZrAl₃(110)", "rev-vdW-DF2": 0.54, "r²SCAN+rVV10": 0.51, "optB88-vdW": 0.47, "RPBE": 0.48}, {"member": "HfN(100)", "rev-vdW-DF2": 1.34, "r²SCAN+rVV10": 1.24, "optB88-vdW": 1.32, "RPBE": 1.42}, {"member": "HfSi(210)", "note": "C* moves an atom of the slab by 0.99 Å, so it doesn't simply lie on the face as that was cut. The top moves an atom of the slab by 1.07 Å, so it doesn't simply lie on the face as that was cut. ", "rev-vdW-DF2": 1.25, "r²SCAN+rVV10": 1.32, "optB88-vdW": 1.19, "RPBE": 1.32}, {"member": "Ir(111)", "rev-vdW-DF2": 1.78, "r²SCAN+rVV10": 1.74, "optB88-vdW": 1.98, "RPBE": 2.21}, {"member": "IrAl(110)", "rev-vdW-DF2": 1.98, "r²SCAN+rVV10": 2.05, "optB88-vdW": 2.02, "RPBE": 2.33}, {"member": "IrSi(011)", "rev-vdW-DF2": 2.27, "r²SCAN+rVV10": 2.33, "optB88-vdW": 2.28, "RPBE": 2.34}, {"member": "MnP-type RhSi(011)", "rev-vdW-DF2": 2.37, "r²SCAN+rVV10": 2.48, "optB88-vdW": 2.32, "RPBE": 2.39}, {"member": "Mo(110)", "rev-vdW-DF2": 0.97, "r²SCAN+rVV10": 0.99, "optB88-vdW": 0.95, "RPBE": 0.96}, {"member": "Mo(111)", "rev-vdW-DF2": 0.57, "r²SCAN+rVV10": 0.62, "optB88-vdW": 0.57, "RPBE": 0.57}, {"member": "Mo(321)", "rev-vdW-DF2": 0.77, "r²SCAN+rVV10": 0.8, "optB88-vdW": 0.8, "RPBE": 0.88}, {"member": "Mo₃Si(110)", "rev-vdW-DF2": 1.12, "r²SCAN+rVV10": 1.17, "optB88-vdW": 1.18, "RPBE": 1.58}, {"member": "Mo₅Si₃(110)", "rev-vdW-DF2": 1.35, "r²SCAN+rVV10": 1.39, "optB88-vdW": 1.42, "RPBE": 1.58}, {"member": "NbSi₂(10-12)", "note": "NH* moves an atom of the slab by 0.77 Å, so it doesn't simply lie on the face as that was cut.", "rev-vdW-DF2": 1.31, "r²SCAN+rVV10": 1.44, "optB88-vdW": 1.27, "RPBE": 1.37}, {"member": "Ni(111)", "rev-vdW-DF2": 1.55, "r²SCAN+rVV10": 1.5, "optB88-vdW": 1.62, "RPBE": 1.88}, {"member": "NiAl(100)", "rev-vdW-DF2": 1.05, "r²SCAN+rVV10": 1.15, "optB88-vdW": 0.98, "RPBE": 1.03}, {"member": "NiAl(110)", "rev-vdW-DF2": 1.01, "r²SCAN+rVV10": 1.03, "optB88-vdW": 1.0, "RPBE": 1.07}, {"member": "NiSi(010)", "rev-vdW-DF2": 1.09, "r²SCAN+rVV10": 1.13, "optB88-vdW": 1.11, "RPBE": 1.19}, {"member": "NiSi(111)", "note": "C* moves distant atoms of the slab by up to 0.46 Å, so its energy may include a change of the face itself.", "rev-vdW-DF2": 1.42, "r²SCAN+rVV10": 1.42, "optB88-vdW": 1.4, "RPBE": 1.49}, {"member": "NiSi₂(111)", "note": "The top moves an atom of the slab by 1.36 Å, so it doesn't simply lie on the face as that was cut. The minimum just after the top lies 0.21 eV below the products apart, so the way back from there is that much higher.", "rev-vdW-DF2": 1.72, "r²SCAN+rVV10": 1.88, "optB88-vdW": 1.59, "RPBE": 1.72}, {"member": "Ni₂Al₃(10-11)", "rev-vdW-DF2": 1.01, "r²SCAN+rVV10": 1.13, "optB88-vdW": 0.94, "RPBE": 1.03}, {"member": "Pt(111)", "note": "On a rigid slab the saddle has no imaginary mode, so its lowest one is left out of the rates. ", "rev-vdW-DF2": 1.92, "r²SCAN+rVV10": 1.63, "optB88-vdW": 2.09, "RPBE": 2.42}, {"member": "PtSi(011)", "note": "NH* moves an atom of the slab by 1.4 Å, so it doesn't simply lie on the face as that was cut. The top moves an atom of the slab by 1.19 Å, so it doesn't simply lie on the face as that was cut.", "rev-vdW-DF2": 2.19, "r²SCAN+rVV10": 2.35, "optB88-vdW": 2.18, "RPBE": 2.51}, {"member": "Rh(111)", "rev-vdW-DF2": 1.43, "r²SCAN+rVV10": 1.35, "optB88-vdW": 1.55, "RPBE": 1.73}, {"member": "RhAl(110)", "rev-vdW-DF2": 1.89, "r²SCAN+rVV10": 1.97, "optB88-vdW": 1.92, "RPBE": 2.25}, {"member": "Ru(0001)", "rev-vdW-DF2": 0.94, "r²SCAN+rVV10": 0.97, "optB88-vdW": 1.0, "RPBE": 1.1}, {"member": "Ru(10-11)", "rev-vdW-DF2": 0.84, "r²SCAN+rVV10": 0.84, "optB88-vdW": 0.91, "RPBE": 0.91}, {"member": "Ru(10-15)", "rev-vdW-DF2": 1.1, "r²SCAN+rVV10": 1.11, "optB88-vdW": 1.1, "RPBE": 1.1}, {"member": "RuAl(100)", "rev-vdW-DF2": 1.2, "r²SCAN+rVV10": 1.24, "optB88-vdW": 1.14, "RPBE": 1.23}, {"member": "RuAl(110)", "rev-vdW-DF2": 0.98, "r²SCAN+rVV10": 0.99, "optB88-vdW": 0.97, "RPBE": 1.17}, {"member": "ScSi(010)", "rev-vdW-DF2": 1.18, "r²SCAN+rVV10": 1.22, "optB88-vdW": 1.09, "RPBE": 1.16}, {"member": "TaSi₂(10-12)", "note": "C* moves an atom of the slab by 0.83 Å, so it doesn't simply lie on the face as that was cut. NH* moves an atom of the slab by 0.77 Å, so it doesn't simply lie on the face as that was cut. ", "rev-vdW-DF2": 1.15, "r²SCAN+rVV10": 1.24, "optB88-vdW": 1.12, "RPBE": 1.2}, {"member": "TiN(100)", "rev-vdW-DF2": 1.56, "r²SCAN+rVV10": 1.51, "optB88-vdW": 1.45, "RPBE": 1.5}, {"member": "TiSi(210)", "note": "C* moves an atom of the slab by 1.02 Å, so it doesn't simply lie on the face as that was cut.", "rev-vdW-DF2": 1.24, "r²SCAN+rVV10": 1.22, "optB88-vdW": 1.23, "RPBE": 1.27}, {"member": "Ti₅Si₃(0001)", "note": "In DFT a rough band between a minimum of the reactants and one of the products showed no saddle above both, so the top is the highest minimum on it. CNH* has no spin in r²SCAN+rVV10, which would make the slab a stronger magnet. Its energy includes rev-vdW-DF2's change with spin less the clean slab's, of -0.02 eV. CNH* had the program's warning on its electronic state: unconfirmed state. CNH* has an atom of C sunk below the slab's outer ones, and lies 0.29 eV in rev-vdW-DF2 under its lowest pose without that. Sites under a face weren't sought, so another face's or fragment's may have been missed. C* has no spin in r²SCAN+rVV10, which would make the slab a stronger magnet. Its energy includes rev-vdW-DF2's change with spin less the clean slab's, of 0.00 eV. C* had the program's warning on its electronic state: unconfirmed state. C* has an atom of C sunk below the slab's outer ones, and lies 2.29 eV in rev-vdW-DF2 under its lowest pose without that. Sites under a face weren't sought, so another face's or fragment's may have been missed. NH* has no spin in r²SCAN+rVV10, which would make the slab a stronger magnet. Its energy includes rev-vdW-DF2's change with spin less the clean slab's, of -0.02 eV. NH* had the program's warning on its electronic state: unconfirmed state. The top has no spin in r²SCAN+rVV10, which would make the slab a stronger magnet. Its energy includes rev-vdW-DF2's change with spin less the clean slab's, of -0.02 eV. The top had the program's warning on its electronic state: unconfirmed state.", "rev-vdW-DF2": 0.01, "r²SCAN+rVV10": 0.01, "optB88-vdW": 0.01, "RPBE": 0.0}, {"member": "W(110)", "rev-vdW-DF2": 0.92, "r²SCAN+rVV10": 0.99, "optB88-vdW": 0.87, "RPBE": 0.93}, {"member": "ZrSi₂(021)", "rev-vdW-DF2": 0.85, "r²SCAN+rVV10": 0.94, "optB88-vdW": 0.81, "RPBE": 0.84}, {"member": "hexagonal MoSi₂(10-11)", "rev-vdW-DF2": 1.43, "r²SCAN+rVV10": 1.54, "optB88-vdW": 1.37, "RPBE": 1.36}, {"member": "tetragonal MoSi₂(110)", "rev-vdW-DF2": 1.18, "r²SCAN+rVV10": 1.21, "optB88-vdW": 1.15, "RPBE": 1.29}, {"member": "tetragonal MoSi₂(112)", "note": "C* moves distant atoms of the slab by up to 0.43 Å, so its energy may include a change of the face itself. ", "rev-vdW-DF2": 1.03, "r²SCAN+rVV10": 1.02, "optB88-vdW": 0.98, "RPBE": 1.01}, {"member": "tetragonal WSi₂(112)", "note": "CNH* moves distant atoms of the slab by up to 0.55 Å, so its energy may include a change of the face itself. C* moves distant atoms of the slab by up to 0.41 Å, so its energy may include a change of the face itself. The top moves distant atoms of the slab by up to 0.52 Å, so its energy may include a change of the face itself. ", "rev-vdW-DF2": 0.96, "r²SCAN+rVV10": 0.96, "optB88-vdW": 0.91, "RPBE": 0.94}, {"member": "β-Mo₂N(001)", "note": "CNH* had the program's warning on its electronic state: density in vacuum. On a rigid slab the saddle has no imaginary mode, so its lowest one is left out of the rates.", "rev-vdW-DF2": 1.41, "r²SCAN+rVV10": 1.49, "optB88-vdW": 1.35, "RPBE": 1.4}, {"member": "γ-TiAl(110)", "rev-vdW-DF2": 0.66, "r²SCAN+rVV10": 0.66, "optB88-vdW": 0.6, "RPBE": 0.75}, {"member": "δ-Ni₂Si(100)", "rev-vdW-DF2": 1.85, "r²SCAN+rVV10": 1.86, "optB88-vdW": 1.9, "RPBE": 2.01}, {"member": "ε-TaN(10-11)", "rev-vdW-DF2": 1.44, "r²SCAN+rVV10": 1.44, "optB88-vdW": 1.38, "RPBE": 1.42}, {"member": "η₂-CuAl(001)", "note": "The top moves an atom of the slab by 0.84 Å, so it doesn't simply lie on the face as that was cut.", "rev-vdW-DF2": 1.18, "r²SCAN+rVV10": 1.31, "optB88-vdW": 1.08, "RPBE": 1.17}, {"member": "θ-CuAl₂(001)", "rev-vdW-DF2": 0.99, "r²SCAN+rVV10": 1.04, "optB88-vdW": 0.93, "RPBE": 0.97}, {"member": "θ-CuAl₂(101)", "note": "C* moves an atom of the slab by 0.9 Å, so it doesn't simply lie on the face as that was cut.", "rev-vdW-DF2": 0.95, "r²SCAN+rVV10": 0.82, "optB88-vdW": 0.91, "RPBE": 0.92}], "agreement": {"margin": 0.05, "all methods but RPBE": {"on_each_member's_sign": {"agree": 59, "disagree": 0, "too_close_to_tell": 1}, "on_each_pair's_order": {"agree": 1537, "disagree": 36, "too_close_to_tell": 197}}, "all methods": {"on_each_member's_sign": {"agree": 59, "disagree": 0, "too_close_to_tell": 1}, "on_each_pair's_order": {"agree": 1474, "disagree": 97, "too_close_to_tell": 199}}, "r²SCAN+rVV10 against rev-vdW-DF2": {"on_each_member's_sign": {"agree": 59, "disagree": 0, "too_close_to_tell": 1}, "on_each_pair's_order": {"agree": 1589, "disagree": 11, "too_close_to_tell": 170}, "mean_difference": 0.0272, "mean_absolute_difference_as_percent_of_the_mean_size": 4.9, "mean_absolute_difference_in_changes_between_members_as_percent_of_their_mean_size": 13.9}, "optB88-vdW against rev-vdW-DF2": {"on_each_member's_sign": {"agree": 59, "disagree": 0, "too_close_to_tell": 1}, "on_each_pair's_order": {"agree": 1594, "disagree": 10, "too_close_to_tell": 166}, "mean_difference": -0.0115, "mean_absolute_difference_as_percent_of_the_mean_size": 4.3, "mean_absolute_difference_in_changes_between_members_as_percent_of_their_mean_size": 12.4}, "RPBE against rev-vdW-DF2": {"on_each_member's_sign": {"agree": 59, "disagree": 0, "too_close_to_tell": 1}, "on_each_pair's_order": {"agree": 1538, "disagree": 60, "too_close_to_tell": 172}, "mean_difference": 0.124, "mean_absolute_difference_as_percent_of_the_mean_size": 11.2, "mean_absolute_difference_in_changes_between_members_as_percent_of_their_mean_size": 31.3}}}]}